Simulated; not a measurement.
{"formula": "BN", "space_group": "P6_3/mmc", "property": "a dopant's or impurity's charge states, levels and formation energy", "of": {"defect": "Y on B's site"}, "series": ["Guests on B's site in BN (P6_3/mmc)", "Y on B's site in different crystals"], "results": {"r²SCAN+rVV10": {"method": {"name": "r²SCAN+rVV10 supercell at one k-point, searched from several starting structures in PBEsol, corrected for its size, and set against HSE06's band edges, with the energies of the states that are stable or nearly so from a larger supercell of 200 atoms", "program": "VASP 6.6.1 for the supercells and the alignment of the band edges, and our DFT code for the host's permittivities, gap in HSE06 and competing phases, with our own scripts for the search, the relaxations and the size correction", "known_error": "As it's run here, against 16 measured levels of s and p elements on a site (12 in Si or Ge), this method was 0.09 eV off on average, or 7% of the gap (34% at worst), where guessing mid-gap is 31% off. That passed our mark. It gave no value for 2 more. The tests of the method as it's run here weren't blind: the calculation, and our rules for which values count, were refined after results on those cases had been seen, though nothing was fitted to them. Localised holes have come out as much as 0.8 eV too deep, which for Zn in Ga₂O₃ was 108% of the measured depth. Formation energies were checked only for 8 interstitial 3d metals in Si, and were 0.43 eV (16%) from measured ones on average, and mostly too low.", "formation_energies": "They are VASP's, all lowered by 0.06 eV, which is our DFT code's difference from it on single points at a charge of 0, each with its own elements. That is because VASP's PAW files here are lighter."}, "values": {"host_band_gap_in_HSE06_eV": 5.51, "stable_charges": [1, 0, -1], "transition_levels": [{"charges": "+1/0", "rests_on": "the carrier's orbital in the distorted cell without it, which avoids self-interaction", "above_valence_band_eV": 1.2, "below_conduction_band_eV": 4.31, "kind": "hole localised at the defect"}, {"charges": "0/-1", "above_valence_band_eV": 5.03, "below_conduction_band_eV": 0.49}], "formation_energy_with_fermi_level_at_valence_band_top_eV": {"+2": 3.88, "+1": 3.37, "0": 4.57, "-1": 9.6, "-2": 15.52}, "formation_energy_with_fermi_level_in_mid_gap_eV": 4.57, "growth_for_these_energies": {"favours_the_defect": "most", "chemical_potentials_from_elements_at_0_K_eV": {"Y": -1.69, "B": -0.42}, "in_equilibrium_with": ["solid YN from the Materials Project"]}, "unpaired_electrons": {"+1": 1, "0": 0, "-1": 1}}, "bader_charges": {"method": "Bader's partition of r²SCAN+rVV10's density in our DFT code, on VASP's structures and spins, in units of e. They are usually much smaller than formal charges.", "by_the_cell's_charge": {"0": {"guest": 1.97, "atom_that_it_replaces": 2.31, "nearest_neighbours": [{"element": "N", "count": 3, "mean_charge": -2.16, "in_the_perfect_crystal": -2.31}]}, "−1": {"guest": 1.88, "atom_that_it_replaces": 2.31, "nearest_neighbours": [{"element": "N", "count": 4, "mean_charge": -2.22, "in_the_perfect_crystal": -2.31}]}}}, "second_code": {"method": "Our DFT code repeated the stable states in r²SCAN+rVV10 as single points on VASP's structures and spins, with its own PAW files and its own energies of the elements. It then searched each for a lower electronic state, with the spin free and the atoms held. The structures, the band edges, any change in a larger supercell and any hydrogen-like estimate are taken from the first calculation, so those aren't checked. For a localised carrier only the closed shell at its structure was repeated, since its energy is taken from that.", "levels_above_valence_band": {"(+1/0)": {"VASP_eV": 1.2, "dft_eV": 1.17, "difference_as_percent_of_the_gap": -0.5}, "(0/−1)": {"VASP_eV": 5.03, "dft_eV": 5.01, "difference_as_percent_of_the_gap": -0.3}}, "formation_energy_from_the_elements_in_mid_gap": {"VASP_eV": 3.36, "dft_eV": 3.3, "difference_as_percent": -1.7}, "search_by_charge": {"0": "It found no state more than 0.05 eV lower.", "−1": "It found no state more than 0.05 eV lower."}}, "g0w0": {"method": "Our DFT code ran G₀W₀ from r²SCAN, without spin–orbit coupling, on the host's own cell, with a k-mesh of 6×6×2, and on the defect's closed shells, with the supercell's 96 sites and one k-point. A closed shell's quasiparticle gives the level with the atoms held, and our own code corrects that for the cell's size, taking its charge as a point. VASP's energy of the relaxation that follows is added where an electron leaves, and subtracted where one arrives. A level that takes several electrons at once is the mean of its steps. These levels weren't converged in the cell's size or checked against measurements, and a d or f level can depend strongly on the functional from which G₀W₀ starts.", "host's_gap_eV": 6.34, "levels": {"(0/−1)": {"r²SCAN+rVV10's_level_as_percent_of_HSE06's_gap": 91, "as_percent_of_its_gap": 88, "steps": [{"from_charge": 0, "to_charge": -1, "G₀W₀'s_level_with_the_atoms_held_eV": 6.2, "r²SCAN+rVV10's_relaxation_energy_in_the_first_supercell_eV": 0.51, "change_in_a_larger_supercell_eV": -0.09}]}}}}, "HSE06": {"method": {"name": "HSE06 supercell at one k-point, with the atoms relaxed from where r²SCAN+rVV10 left them after a search in PBEsol, and corrected for its size, with r²SCAN+rVV10's changes of energy in a larger supercell of 200 atoms", "program": "Our DFT code, after the semilocal runs in VASP 6.6.1, with our own scripts for the search, the relaxations and the size correction", "known_error": "As it's run here, against 18 measured levels of s and p elements on a site (13 in Si or Ge), this method was 0.08 eV off on average, or 9% of the gap (36% at worst), and mostly too high, where guessing mid-gap is 32% off. That passed our mark. The tests of the method as it's run here weren't blind: the calculation, and our rules for which values count, were refined after results on those cases had been seen, though nothing was fitted to them. It usually binds a localised hole less deeply than the study in r²SCAN does."}, "values": {"host_band_gap_eV": 5.51, "stable_charges": [1, 0, -1], "transition_levels": [{"charges": "+1/0", "above_valence_band_eV": 0.64, "below_conduction_band_eV": 4.87}, {"charges": "0/-1", "above_valence_band_eV": 5.06, "below_conduction_band_eV": 0.46}], "capture_of_a_carrier": {"charge_before": 1, "captures": "electron", "zero_phonon_line_eV": 4.87, "relaxation_energy_eV": 0.71, "mean_phonon_energy_meV": 111, "huang_rhys_factor": 6.4, "classical_barrier_to_nonradiative_capture_eV": 6.12, "emission_peak_if_radiative_eV": 4.16, "emission_width_at_300_K_eV": 0.67}}}, "DD-RSH-CAM": {"method": {"name": "DD-RSH-CAM supercell at one k-point, with the atoms relaxed from where r²SCAN+rVV10 left them after a search in PBEsol, and corrected for its size, with r²SCAN+rVV10's changes of energy in a larger supercell of 200 atoms", "program": "Our DFT code, after the semilocal runs in VASP 6.6.1, with our own scripts for the search, the relaxations and the size correction", "known_error": "As it's run here, against 16 measured levels of s and p elements on a site (13 in Si or Ge), this method was 0.10 eV off on average, or 10% of the gap (42% at worst), and mostly too high, where guessing mid-gap is 31% off. That passed our mark. It gave no value for 2 more. The tests of the method as it's run here weren't blind: the calculation, and our rules for which values count, were refined after results on those cases had been seen, though nothing was fitted to them. Localised holes have come out over 1 eV too deep, which for Li in MgO is over 150% of the measured depth."}, "values": {"host_band_gap_eV": 6.73, "stable_charges": [2, 1, 0, -1], "transition_levels": [{"charges": "+2/+1", "above_valence_band_eV": 0.14, "below_conduction_band_eV": 6.59}, {"charges": "+1/0", "above_valence_band_eV": 1.31, "below_conduction_band_eV": 5.42}, {"charges": "0/-1", "above_valence_band_eV": 5.81, "below_conduction_band_eV": 0.92}], "capture_of_a_carrier": {"charge_before": 1, "captures": "electron", "zero_phonon_line_eV": 5.42, "relaxation_energy_eV": 0.81, "mean_phonon_energy_meV": 117, "huang_rhys_factor": 6.9, "classical_barrier_to_nonradiative_capture_eV": 6.55, "emission_peak_if_radiative_eV": 4.61, "emission_width_at_300_K_eV": 0.73}}}}, "formation_energy_from_the_elements_in_mid_gap": {"about": "The guest comes from its element at 0 K, and any atom that it replaces returns to its own, so no compound limits their chemical potentials. The Fermi level is in the middle of HSE06's gap, and each method has its own lowest charge there. The elements have r²SCAN's structures and magnetic orders in each method, but for weak moments and moves worth under 0.05 eV, and any change that r²SCAN found in a larger supercell is added in each. Unless it's noted otherwise, the r²SCAN and rev-vdW-DF2 values are VASP's, shifted by our DFT code's difference from it on single points in r²SCAN. The HSE06 value comes from the same code and supercells as its levels, with no dispersion forces. The rev-vdW-DF2 value comes from single points in VASP on r²SCAN's structures and spins, at each charge within 0.5 eV of the lowest in r²SCAN. HSE06's and rev-vdW-DF2's formation energies haven't been checked against measurements. HSE06's value rests on elemental Y, and a hybrid is poorly suited to a metal with partly filled d bands.", "r²SCAN+rVV10": {"program": "VASP, shifted towards our DFT code", "charge": 0, "energy_eV": 3.3}, "HSE06": {"program": "our DFT code", "charge": 0, "energy_eV": 3.67, "by_charge_with_fermi_level_at_valence_band_top_eV": {"+1": 3.03, "0": 3.67, "−1": 8.73}}, "rev-vdW-DF2": {"program": "VASP, shifted towards our DFT code", "charge": 0, "energy_eV": 3.36}, "agreement": {"on_the_sign": "they agree", "spread_eV": 0.37, "spread_as_percent_of_the_mean_size": 11}}, "explaining_quantities": {"about": "These are for the first supercell, and the charges that came out stable, except those whose energy is only an estimate. Each functional relaxes from the last one's structure, and stops once it's predicted to gain under 8 meV more (16 in r²SCAN, after its first step), so distances may be a few hundredths of an Å off its own minimum, or still the last one's. One k-point can split bonds that should be equal, by as much as 6% for a soft centre in a narrow gap, and so a splitting of that size doesn't show a real distortion. A guest's move off its site may be false too. Orbitals are Kohn–Sham ones at the supercell's one k-point, which misses the band edges, and count from that functional's own valence-band top with no correction for the cell's charge, so they aren't transition levels. The nearest atoms needn't all be bonded.", "host_band_edges_on_r²SCAN+rVV10's_structure_with_the_mean_potentials_aligned": {"r²SCAN+rVV10": {"valence_band_top_eV": 0.0, "conduction_band_bottom_eV": 4.76}, "HSE06": {"valence_band_top_eV": -0.55, "conduction_band_bottom_eV": 4.96}}, "host_static_permittivity_in_r²SCAN_principal_values": [3.2, 6.3, 6.3], "r²SCAN+rVV10": {"moments_and_shares": "within VASP's atomic spheres", "nearest_atoms_of_the_replaced_atom_Å": {"N": [1.44, 1.44, 1.44]}, "by_charge": {"+1": {"nearest_atoms_Å": {"N": [2.1, 2.11, 2.24, 2.47]}, "guest_off_its_site_Å": 1.25, "largest_move_of_a_host_atom_Å": 0.46, "percent_of_the_trapped_carrier_on_the_guest": 9}, "0": {"nearest_atoms_Å": {"N": [2.08, 2.09, 2.09, 2.56]}, "guest_off_its_site_Å": 1.07, "largest_move_of_a_host_atom_Å": 0.37, "the_cell's_moment_μB": 0, "highest_filled_orbital": {"eV": 0.53, "percent_on_the_guest": 10}, "lowest_empty_orbital": {"eV": 4.62, "percent_on_the_guest": 26}}, "-1": {"nearest_atoms_Å": {"N": [2.11, 2.12, 2.15, 2.5]}, "guest_off_its_site_Å": 1.16, "largest_move_of_a_host_atom_Å": 0.46, "the_cell's_moment_μB": 1, "moment_on_the_guest_μB": 0.23, "highest_filled_orbital": {"eV": 3.74, "percent_on_the_guest": 34}, "lowest_empty_orbital": {"eV": 4.68, "percent_on_the_guest": 27}}}}, "HSE06": {"moments_and_shares": "Hirshfeld's and Voronoi's, in our DFT code", "nearest_atoms_of_the_replaced_atom_Å": {"N": [1.44, 1.44, 1.44]}, "by_charge": {"+1": {"nearest_atoms_Å": {"N": [2.09, 2.09, 2.23, 2.45]}, "guest_off_its_site_Å": 1.24, "largest_move_of_a_host_atom_Å": 0.42, "the_cell's_moment_μB": 1, "moment_on_the_guest_μB": 0.02, "highest_filled_orbital": {"eV": 0.19, "percent_on_the_guest": 2}, "lowest_empty_orbital": {"eV": 1.55, "percent_on_the_guest": 4}}, "0": {"nearest_atoms_Å": {"N": [2.07, 2.08, 2.08, 2.52]}, "guest_off_its_site_Å": 1.07, "largest_move_of_a_host_atom_Å": 0.33, "the_cell's_moment_μB": 0, "highest_filled_orbital": {"eV": 0.4, "percent_on_the_guest": 3}, "lowest_empty_orbital": {"eV": 5.37, "percent_on_the_guest": 11}}, "-1": {"nearest_atoms_Å": {"N": [2.11, 2.13, 2.13, 2.48], "B": [2.63]}, "guest_off_its_site_Å": 1.13, "largest_move_of_a_host_atom_Å": 0.43, "the_cell's_moment_μB": 1, "moment_on_the_guest_μB": 0.23, "highest_filled_orbital": {"eV": 3.97, "percent_on_the_guest": 17}, "lowest_empty_orbital": {"eV": 5.45, "percent_on_the_guest": 12}}}}, "DD-RSH-CAM": {"moments_and_shares": "Hirshfeld's and Voronoi's, in our DFT code", "nearest_atoms_of_the_replaced_atom_Å": {"N": [1.44, 1.44, 1.44]}, "by_charge": {"+2": {"nearest_atoms_Å": {"N": [2.14, 2.2, 2.21, 2.35]}, "guest_off_its_site_Å": 1.38, "largest_move_of_a_host_atom_Å": 0.46, "the_cell's_moment_μB": 2, "moment_on_the_guest_μB": 0.01, "highest_filled_orbital": {"eV": -0.08, "percent_on_the_guest": 2}, "lowest_empty_orbital": {"eV": 2.48, "percent_on_the_guest": 4}}, "+1": {"nearest_atoms_Å": {"N": [2.08, 2.08, 2.23, 2.43]}, "guest_off_its_site_Å": 1.23, "largest_move_of_a_host_atom_Å": 0.38, "the_cell's_moment_μB": 1, "moment_on_the_guest_μB": 0.02, "highest_filled_orbital": {"eV": 0.15, "percent_on_the_guest": 2}, "lowest_empty_orbital": {"eV": 3.03, "percent_on_the_guest": 5}}, "0": {"nearest_atoms_Å": {"N": [2.07, 2.07, 2.07, 2.5]}, "guest_off_its_site_Å": 1.06, "largest_move_of_a_host_atom_Å": 0.31, "the_cell's_moment_μB": 0, "highest_filled_orbital": {"eV": 0.31, "percent_on_the_guest": 2}, "lowest_empty_orbital": {"eV": 6.58, "percent_on_the_guest": 12}}, "-1": {"nearest_atoms_Å": {"N": [2.1, 2.11, 2.13, 2.46], "B": [2.61]}, "guest_off_its_site_Å": 1.1, "largest_move_of_a_host_atom_Å": 0.39, "the_cell's_moment_μB": 1, "moment_on_the_guest_μB": 0.24, "highest_filled_orbital": {"eV": 4.14, "percent_on_the_guest": 17}, "lowest_empty_orbital": {"eV": 6.67, "percent_on_the_guest": 13}}}}}, "structure": {"host": {"relaxed_in": "r²SCAN+rVV10", "relaxed_by": "our DFT code", "cell": {"a": 2.501, "c": 6.529}, "sites": [["B", "2c", "1/3", "2/3", 0.25], ["N", "2d", "1/3", "2/3", 0.75]], "starting_structure": "a measured one from the Crystallography Open Database"}, "defect_in_r²SCAN+rVV10": {"supercell_vectors_Å": [[3.751, -6.497, 6.529], [-7.502, 0.0, 6.529], [-5.001, -8.662, 0.0]], "the_16_nearest_atoms_from_the_guest_by_charge_Å": {"+1": [["N", 1.26, -0.82, -1.47], ["N", -0.12, 1.55, -1.42], ["N", -1.46, -0.79, -1.51], ["N", -0.08, -0.01, 2.47], ["B", 1.2, -0.75, 2.4], ["B", -0.08, 1.46, 2.4], ["B", 2.45, -0.04, -1.43], ["B", -1.35, -0.74, 2.38], ["B", 1.15, 2.19, -1.42], ["B", 1.22, -2.22, -1.46], ["B", -1.35, 2.22, -1.42], ["B", -1.33, -2.22, -1.51], ["B", -2.63, 0.03, -1.48], ["N", 2.4, 1.42, -1.32], ["N", -0.07, -2.92, -1.43], ["N", 2.42, -0.01, 2.2]], "0": [["N", -1.4, -0.79, -1.33], ["N", -0.03, 1.58, -1.37], ["N", 1.37, -0.81, -1.36], ["N", -0.02, -0.01, 2.56], ["B", 1.22, 2.2, -1.29], ["B", 2.53, -0.04, -1.27], ["B", -1.31, -2.19, -1.27], ["B", 1.28, -2.2, -1.27], ["B", -1.28, 2.21, -1.27], ["B", -2.57, -0.03, -1.26], ["B", 1.25, -0.74, 2.5], ["B", -0.02, 1.46, 2.51], ["B", -1.29, -0.74, 2.5], ["N", 2.47, 1.43, -1.18], ["N", -0.02, -2.89, -1.18], ["N", -2.52, 1.44, -1.17]], "-1": [["N", -1.51, -0.66, 1.31], ["N", 1.25, -0.67, 1.58], ["N", -0.15, 1.67, 1.33], ["N", -0.14, 0.11, -2.49], ["B", -0.13, 1.57, -2.16], ["B", 1.12, -0.61, -2.45], ["B", 1.17, -2.06, 1.42], ["B", 2.41, 0.09, 1.43], ["B", -1.43, -2.05, 1.34], ["B", -1.39, -0.61, -2.42], ["B", 1.09, 2.31, 1.34], ["B", -2.68, 0.1, 1.26], ["B", -1.38, 2.32, 1.28], ["N", -0.13, -2.75, 1.3], ["N", 2.36, 1.56, 1.29], ["N", 1.11, -2.05, -2.29]]}}}, "notes": {"on all the methods": ["Charges from +2 to −4 were calculated, in a supercell of 96 atoms whose images lie 9.9 Å apart. There, at one mean-value k-point, away from Γ, VASP relaxed 69 defect structures with PBEsol, and then, with r²SCAN+rVV10, the best at each charge that the defect held. A relaxation stops, often at its first step in the second functional, once it is predicted to gain under 4 meV more in the first or 8 meV in the second (16 after its first step), and that gain is counted. One that runs out of steps may have up to 50 meV left. The size correction (after Kumagai and Oba) uses a static permittivity of 3.2 to 6.3 by axis. Of the structures in PBEsol, 44 began from random distortions, at charges of +2, +1, 0, −1 and −2. Where PBEsol left other forms near the best there, the lowest few were relaxed in r²SCAN+rVV10 too. Last, two in PBEsol began from the best structure of a nearby charge. That stage found no clearly lower state that is counted. Since the first supercell's size can decide between close structures, one more of them, at a charge of 0, was relaxed in r²SCAN+rVV10 in a larger one too. No clearly lower state came of that.", "An electron that might trap itself beside it wasn't sought.", "Only the nearest neighbours are listed, so longer bonds may be left out.", "Every value leaves out spin–orbit coupling, which in r²SCAN+rVV10 hardly changes the host's gap.", "The host was relaxed with its symmetry kept. On a coarser k-mesh that both codes took, VASP's gap with the supercell's PAW files differs from our DFT code's in HSE06 by −0.008 eV (−0.1%), and in DD-RSH-CAM by −0.008 eV (−0.1%).", "DD-RSH-CAM's share of exact exchange comes from the electronic permittivity in r²SCAN, and wasn't made self-consistent. Fitted to the screening in the random-phase approximation on r²SCAN's bands, its inverse range is 1.42 Å⁻¹.", "The search can still miss a lower structure. In 91 settled defects of a random sample, twelve further random starting structures at each charge that they held lowered the least energy at some Fermi level by over 0.1 eV in 11, in r²SCAN's first supercell. The median of those falls was 0.4 eV (17% of the gap), and the largest 1.9 eV. Counting unstable charges too, 27 of 424 states fell by over 0.1 eV. This record's values include no such further random structures.", "To scale any error here, 0.1 eV is 1.8% of this crystal's gap in HSE06. The tests and other runs of ours that the methods' notes cite mostly used earlier builds of the programs."], "on r²SCAN+rVV10": ["Aligned by the mean electrostatic potential, HSE06's valence-band top lies 0.55 eV below r²SCAN+rVV10's, and its conduction-band bottom 0.21 eV above r²SCAN+rVV10's, whose gap is 4.76 eV with the supercell's settings. Unless it is said below, a deep level stays put while those edges move, so its depth changes by that edge's shift.", "With r²SCAN+rVV10, VASP also relaxed the states that are stable or nearly so in a larger supercell, of 200 atoms whose images lie 12.5 Å apart, and corrected them likewise. That changed their energies by −0.06 eV at +1 with the hole trapped, +0.06 eV at 0 and −0.03 eV at −1. The results include those changes, while the structures are the first cell's. Any other charge takes the change of the nearest one that was repeated without a trapped carrier. Counting from the valence-band top, the first cell alone gave (+1/0) at 1.09 eV; (0/−1) at 5.11 eV. A still larger cell might move (+1/0) by up to as much again, either way.", "At the level (+1/0) the hole is localised on a single N (one with 2 B and 1 Y neighbours). Its energy is taken from the orbital that it empties, in the distorted cell with that orbital filled, since r²SCAN would spread it out, and moves with the valence-band top from r²SCAN to HSE06.", "At a charge of 0, it has 3 N at 2.09 Å, where B had 3 N at 1.44 Å, and lies 1.1 Å off the site. At a charge of −1, with one unpaired electron and 67% of the atoms' spin on one Y and one B, it has 4 N at 2.11 to 2.50 Å, where B had 3 N at 1.44 Å, and lies 1.2 Å off the site. At a charge of +1 the defect has the localised hole. 49% of its orbital is on one N, with 9% on one Y and 8% on another N nearby. The first N's 2 bonds to B, of 1.40 Å, lengthen by 0.03 Å, and its bond to Y, of 2.08 Å, lengthens by 0.16 Å.", "The following capture's numbers are only for information, and aren't settled, since the carrier is loosely trapped, and in an earlier test in GaN such a one's emission came out 0.8 eV too low, or 23% of its gap. At a charge of +1 the defect can capture an electron from the conduction-band bottom, which frees 4.31 eV. The atoms then move, by 2.0 amu^½ Å in mass-weighted distance, and give 0.61 eV to phonons, so the emission peaks at 3.70 eV. That relaxation includes its change of −0.01 eV from the first supercell to the larger one in r²SCAN+rVV10, since that cell changed the two charges' energies unequally. Of the first supercell's 0.62 eV, 0.13 eV is the correction for the cell's size, mostly for the ions' polarisation beyond it. The motion and its forces are only those within the cell. By the forces that set off that motion, the phonons' mean energy is 106 meV, and so the Huang–Rhys factor is 5.8. That makes the band 0.60 eV wide at half its height in the cold, and 0.61 eV at 300 K. The two states' parabolas cross 5.6 eV up, which is the classical barrier to capture without light. Any error in HSE06's gap passes into these energies.", "Each layer's mean position in its plane was held, since in a supercell one defect can make whole layers slide, as it couldn't in a large crystal.", "With the Fermi level at the valence-band top, the formation energy is 22.10 eV at a charge of −3 and 29.60 eV at −4. By these runs those charges are never stable, and in a larger cell the defect may not keep them.", "N₂ is taken as no richer than at 1000 K and 1 bar, and all else is at 0 K.", "The supercell's shape and volume were held, and the strain around this Y reaches its images, so the formation energies may be too high or too low.", "The size correction reaches 1.7 eV in the first supercell, so the energy at a charge of +2 is less sure. In GaN, two holes that spread as far over their neighbours as this one still came out about 0.2 eV too deep, or 6% of its gap, in the larger supercell. Where Y has a partly filled d shell, its levels are less sure, since r²SCAN misplaces such a shell. HSE06 often makes so wide a gap too narrow, by a few tenths of an eV or, in the widest, by over 2 eV, so levels may lie further from one edge or both than is given, and one just inside the true gap may be missed. The edges' error also passes into the formation energies of charged states, and of those with a shallow or localised carrier.", "The chemical potentials rest on energies at 0 K in r²SCAN+rVV10, by our DFT code, of the elements, the host and any competing phases, each relaxed within its symmetry and searched for lower magnetic states in small cells. Those phases were picked from lists of known and predicted crystals by earlier calculations and learned potentials' estimates, so one may have been missed. Unmeasured cells that seem to be only the host with a little of the guest weren't counted.", "The formation energy depends only on the difference between the two chemical potentials, and other pairs may give the same."], "on HSE06": ["Our DFT code then relaxed the perfect cell and nine of the defect's structures in HSE06, on the same lattice but without dispersion forces. The perfect cell's atoms hardly moved. The valence-band top is the perfect cell's highest level, moved by HSE06's step from its k-point to the true top, and the gap of 5.5 eV is HSE06's by our DFT code.", "At each structure's end our DFT code searched for a lower electronic state, with the net spin free. The atoms were held in that search, so it can miss a state that is lower only once they have moved. At a charge of −4 the state that counts is that search's, with opposed moments and no net spin, and lies 0.08 eV below the state with no net spin from which the search began, which is part of its gain on relaxing.", "With r²SCAN+rVV10, VASP also relaxed the states that are stable or nearly so in a larger supercell, of 200 atoms whose images lie 12.5 Å apart, and corrected them likewise. That changed their energies by −0.06 eV at +1, +0.06 eV at 0 and −0.03 eV at −1. HSE06 wasn't run in that cell, and its energies at those charges are given the same changes. A still larger cell might move a level by up to as much again, either way. Any other charge takes the change of the nearest one that was repeated without a trapped carrier. Where its own hole is spread and not trapped, that state takes the change of the one without it.", "As the Fermi level rises through the gap, the defect's charge goes from +1 to 0, then −1. (+1/0) lies 0.64 eV above the valence-band top and 4.87 eV below the conduction-band bottom. (0/−1) lies 5.06 eV above the valence-band top and 0.46 eV below the conduction-band bottom.", "Counting from the valence-band top, the study from r²SCAN+rVV10's energies, in the same gap, has (+1/0) at 1.20 eV; (0/−1) at 5.03 eV. That study's energy at a charge of +1 isn't plain r²SCAN's, whose self-interaction tends to spread a carrier. The trapped hole's energy is taken from its orbital, as calculated in the same structure without that carrier.", "At a charge of 0, it has 4 N at 2.07 to 2.52 Å, where B had 3 N at 1.44 Å, and lies 1.1 Å off the site. At a charge of +1, with one unpaired electron and 58% of the atoms' spin on one N, it has 4 N at 2.09 to 2.45 Å, where B had 3 N at 1.44 Å, and lies 1.2 Å off the site. At a charge of −1, with one unpaired electron and 52% of the atoms' spin on one B and one Y, it has 4 N at 2.11 to 2.48 Å, where B had 3 N at 1.44 Å, and lies 1.1 Å off the site.", "The defect's own relaxation in HSE06 gained 0.04 eV at +2, 0.03 eV at +1, 0.02 eV at 0, 0.04 eV at −1, 0.15 eV at −2, 0.05 eV at −3 and 0.12 eV at −4. With self-interaction taken out, the study in r²SCAN traps a hole 1.20 eV from the valence-band top, at a charge of +1. Methods can differ by half an eV or more on such a carrier, even on one structure.", "At a charge of +1 the defect can capture an electron from the conduction-band bottom, which frees 4.87 eV. The atoms then move, by 2.0 amu^½ Å in mass-weighted distance, and give 0.71 eV to phonons, so the emission peaks at 4.16 eV. Of that relaxation, 0.13 eV is the correction for the cell's size, mostly for the ions' polarisation beyond it. The motion and its forces are only those within the cell. By the forces that set off that motion, the phonons' mean energy is 111 meV, and so the Huang–Rhys factor is 6.4. That makes the band 0.66 eV wide at half its height in the cold, and 0.67 eV at 300 K. The two states' parabolas cross 6.1 eV up, which is the classical barrier to capture without light. Any error in HSE06's gap passes into these energies. Stiff modes rule the phonons' mean energy, so the Huang–Rhys factor is a lower bound. This hybrid's light, as it's calculated here, wasn't checked against measurement.", "Each layer's mean position in its plane was held, since in a supercell one defect can make whole layers slide, as it couldn't in a large crystal.", "HSE06 often makes so wide a gap too narrow, by a few tenths of an eV or, in the widest, by over 2 eV, so levels may lie further from one edge or both than is given, and one just inside the true gap may be missed.", "The search can miss holes that are trapped on separate anions, and the hybrid was given a further start for them only where its notes say so, on one choice of atoms. So a state with several holes may lie lower than any here, by some tenths of an eV or more, which would move or add levels on the valence band's side."], "on DD-RSH-CAM": ["Our DFT code then relaxed the perfect cell and nine of the defect's structures in DD-RSH-CAM, on the same lattice but without dispersion forces. The perfect cell's atoms hardly moved. The valence-band top is the perfect cell's highest level, moved by DD-RSH-CAM's step from its k-point to the true top, and the gap of 6.7 eV is DD-RSH-CAM's by our DFT code. DD-RSH-CAM's share of exact exchange falls from 100% at short range to 26% at long range, which is the inverse of the crystal's electronic permittivity, and is half way between at 0.3 Å.", "At each structure's end our DFT code searched for a lower electronic state, with the net spin free. The atoms were held in that search, so it can miss a state that is lower only once they have moved. At a charge of −4 the state that counts is that search's, with opposed moments and no net spin, and lies 0.17 eV below the state with no net spin from which the search began, which is part of its gain on relaxing.", "With r²SCAN+rVV10, VASP also relaxed the states that are stable or nearly so in a larger supercell, of 200 atoms whose images lie 12.5 Å apart, and corrected them likewise. That changed their energies by −0.06 eV at +1, +0.06 eV at 0 and −0.03 eV at −1. DD-RSH-CAM wasn't run in that cell, and its energies at those charges are given the same changes. A still larger cell might move a level by up to as much again, either way. Any other charge takes the change of the nearest one that was repeated without a trapped carrier. Where its own hole is spread and not trapped, that state takes the change of the one without it.", "As the Fermi level rises through the gap, the defect's charge goes from +2 to +1, then 0, then −1. (+2/+1) lies 0.14 eV above the valence-band top and 6.59 eV below the conduction-band bottom. (+1/0) lies 1.31 eV above the valence-band top and 5.42 eV below the conduction-band bottom. (0/−1) lies 5.81 eV above the valence-band top and 0.92 eV below the conduction-band bottom.", "Counting from the valence-band top, the study from r²SCAN+rVV10's energies, in HSE06's gap of 5.5 eV, has (+1/0) at 1.20 eV; (0/−1) at 5.03 eV. That puts (+1/0) 4.31 eV and (0/−1) 0.49 eV below HSE06's conduction-band bottom. That study's energy at a charge of +1 isn't plain r²SCAN's, whose self-interaction tends to spread a carrier. The trapped hole's energy is taken from its orbital, as calculated in the same structure without that carrier.", "At a charge of 0, it has 4 N at 2.07 to 2.50 Å, where B had 3 N at 1.44 Å, and lies 1.1 Å off the site. At a charge of +1, with one unpaired electron and 67% of the atoms' spin on one N, it has 4 N at 2.08 to 2.43 Å, where B had 3 N at 1.44 Å, and lies 1.2 Å off the site. At a charge of −1, with one unpaired electron and 54% of the atoms' spin on one B and one Y, it has 4 N at 2.10 to 2.46 Å, where B had 3 N at 1.44 Å, and lies 1.1 Å off the site. At a charge of +2, with two unpaired electrons and 74% of the atoms' spin on three N, it has 4 N at 2.14 to 2.35 Å, where B had 3 N at 1.44 Å, and lies 1.4 Å off the site.", "The defect's own relaxation in DD-RSH-CAM gained 0.08 eV at +2, 0.10 eV at +1, 0.06 eV at 0, 0.09 eV at −1, 0.30 eV at −2, 0.16 eV at −3 and 0.26 eV at −4. With self-interaction taken out, the study in r²SCAN traps a hole 1.20 eV from the valence-band top, at a charge of +1. Methods can differ by half an eV or more on such a carrier, even on one structure.", "At a charge of +1 the defect can capture an electron from the conduction-band bottom, which frees 5.42 eV. The atoms then move, by 2.0 amu^½ Å in mass-weighted distance, and give 0.81 eV to phonons, so the emission peaks at 4.61 eV. Of that relaxation, 0.13 eV is the correction for the cell's size, mostly for the ions' polarisation beyond it. The motion and its forces are only those within the cell. By the forces that set off that motion, the phonons' mean energy is 117 meV, and so the Huang–Rhys factor is 6.9. That makes the band 0.73 eV wide at half its height in the cold, and 0.73 eV at 300 K. The two states' parabolas cross 6.5 eV up, which is the classical barrier to capture without light. Any error in DD-RSH-CAM's gap passes into these energies. Stiff modes rule the phonons' mean energy, so the Huang–Rhys factor is a lower bound. This hybrid's light, as it's calculated here, wasn't checked against measurement.", "Each layer's mean position in its plane was held, since in a supercell one defect can make whole layers slide, as it couldn't in a large crystal. That near the valence-band top, and at so high a charge, (+2/+1) may not lie in the gap at all, given the error of the correction for the cell's size.", "The search can miss holes that are trapped on separate anions, and the hybrid was given a further start for them only where its notes say so, on one choice of atoms. So a state with several holes may lie lower than any here, by some tenths of an eV or more, which would move or add levels on the valence band's side."]}, "run_times": ["HSE06 single point, with a search for lower states, in our DFT code (96 atoms): 127 s on 8 vCPUs (AMD EPYC).", "HSE06 relaxation, with a search for lower states, in our DFT code, 10 runs (96 atoms): 59 to 2,001 s each on 8 vCPUs (AMD EPYC, Intel Xeon).", "HSE06 band edges of the host in our DFT code (4 atoms): 4 s on 16 vCPUs (AMD EPYC).", "DD-RSH-CAM single point, with a search for lower states, in our DFT code (96 atoms): 214 s on 8 vCPUs (AMD EPYC).", "DD-RSH-CAM relaxation, with a search for lower states, in our DFT code, 10 runs (96 atoms): 92 to 2,568 s each on 8 vCPUs (AMD EPYC, Intel Xeon).", "DD-RSH-CAM band edges of the host in our DFT code (4 atoms): 5 s on 16 vCPUs (AMD EPYC).", "HSE06 single point, with a search for lower states, in our DFT code (96 atoms): 9 s on one H200.", "DD-RSH-CAM single point, with a search for lower states, in our DFT code (96 atoms): 13 s on one H200.", "HSE06 single point of a reference in our DFT code, 2 runs (2 to 12 atoms): 19 to 66 s each on 8 vCPUs (AMD EPYC, Intel Xeon).", "r²SCAN+rVV10 single point, with a search for lower states, in our DFT code, 4 runs (96 atoms): 32 to 64 s each on 8 vCPUs (AMD EPYC, Intel Xeon).", "r²SCAN+rVV10 single point of a reference in our DFT code, 2 runs (2 to 12 atoms): 7 to 11 s each on 8 vCPUs (AMD EPYC).", "G₀W₀ of the host in our DFT code (4 atoms): 4 s on 32 vCPUs (AMD EPYC).", "G₀W₀ of a doped supercell in our DFT code (96 atoms): 26 s on 16 vCPUs (AMD EPYC)."]}